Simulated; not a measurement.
{"formula": "Sr4N2IBr", "space_group": "R-3m", "property": "relaxed structure and formation energy", "method": {"name": "r²SCAN+rVV10", "program": "dft"}, "notes": ["A learned potential took the relaxation's first steps, and DFT finished it. No distortion of lower symmetry was looked for, except any that an order of spins or orbitals brings, so the crystal may be unstable against one.", "The values with spin–orbit coupling rest on a further run, with no atom moved. All the others leave it out.", "The hull is built from a list of measured and predicted phases of these elements, in the same method. Most of those were relaxed by a learned potential and then loosely by DFT, which in a few left the potential's cell as it was.", "A label such as Sr1 counts that element's sites, in the structure's order.", "Our list of phases has no other structure of this formula, so none was compared.", "The relaxed crystal is itself among the listed phases, one from the Materials Project.", "The gap in r²SCAN+rVV10 is typically 20 to 30% too narrow, by our tests."], "structure": {"cell": {"a": 3.955, "c": 44.92}, "sites": [["Sr", "6c", 0, 0, 0.1156], ["Sr", "6c", 0, 0, 0.3901], ["N", "6c", 0, 0, 0.2471], ["I", "3a", 0, 0, 0], ["Br", "3b", 0, 0, 0.5]], "relaxed_in": "r²SCAN+rVV10", "before_relaxation": {"source": "a calculated one from the Materials Project", "space_group": "R-3m", "cell": {"a": 3.996, "c": 45.644}, "sites": [["Sr", "6c", 0, 0, 0.1154], ["Sr", "6c", 0, 0, 0.3903], ["N", "6c", 0, 0, 0.2471], ["I", "3a", 0, 0, 0], ["Br", "3b", 0, 0, 0.5]]}}, "values": {"formation_energy_eV_per_atom": -1.455, "energy_above_hull_meV_per_atom": 2, "cohesive_energy_eV_per_atom": 3.99, "band_gap_eV": 2.2, "gap_is_direct": true, "least_direct_gap_eV": 2.2, "density_g_per_cm3": 4.79, "volume_Å3_per_atom": 25.35, "magnetic_order": "none", "formation_energy_with_spin_orbit_eV_per_atom": -1.451, "band_gap_with_spin_orbit_eV": 2.19, "least_direct_gap_with_spin_orbit_eV": 2.19, "dimensions_of_bonding": 3, "is_polar": false, "nearest_neighbours_Å": {"Sr–N": 2.64, "Sr–Br": 3.24, "Sr–I": 3.42}, "neighbours": {"Sr1": "3 N at 2.64 Å and 3 Br at 3.24 Å [SrN₃Br₃ octahedron, angles 75 to 97°]", "Sr2": "3 N at 2.64 Å and 3 I at 3.42 Å [SrN₃I₃ octahedron, angles 71 to 97°]", "N": "6 Sr at 2.64 Å", "I": "6 Sr at 3.42 Å", "Br": "6 Sr at 3.24 Å"}, "shortest_distances_of_other_pairs_Å": {"Sr–Sr": 3.49}, "lowest_mixture_of_other_formulas": [{"formula": "Sr2NBr", "space_group": "R-3m", "share_of_atoms": 0.5, "formation_energy_eV_per_atom": -1.564, "structure_is_from": "the Materials Project"}, {"formula": "Sr2NI", "space_group": "R-3m", "share_of_atoms": 0.5, "formation_energy_eV_per_atom": -1.35, "structure_is_from": "the Materials Project"}], "energy_above_that_mixture_meV_per_atom": 2}, "notes_on_the_results": {"notes": ["Through its 3 N and 3 Br, Sr1 shares edges with 12 Sr, and corners with 6 Sr (Sr–N/Br–Sr 180°). Through its 3 N and 3 I, Sr2 shares edges with 12 Sr, and corners with 6 Sr (Sr–N/I–Sr 180°).", "The formation energy is relative to fcc Sr (ferromagnetic in r²SCAN+rVV10, unlike the real metal; the moments lower that metal by about 8 meV per Sr atom), N₂ molecules, solid I₂ and solid Br₂.", "No moments survive from a start with parallel spins.", "The band gap is direct, at the zone-boundary point k = (0, 0.5, 1). Here k is in the reciprocal axes of the conventional cell."], "on_the_method": {"known_error": "On compounds with a large volume per atom in our tests, it missed measured formation enthalpies by 0.06 eV per atom and volumes by 1.7% on average. Its competing phases and elements may have used any of our builds. Put on one zero, their energies agreed within 0.13 meV per atom in nine of ten, but about one magnetic run in fifty ended in another state."}}, "run_times": {"relaxation_and_ground_state": ["r²SCAN+rVV10 single point, 3 runs (8 atoms): from 3 s (49 k-points) to 16 s (49 k-points, spin-polarised) on 4 vCPUs, summing to 27 s.", "r²SCAN+rVV10 relaxation (8 atoms, 49 k-points, 5 steps): 10 s on 4 vCPUs (Intel Xeon 6975P-C).", "r²SCAN+rVV10 single point with band energies, 3 runs (8 atoms, 64 k-points): from 8 s (bands at 51 k-points) to 11 s (bands at 19 k-points) on 4 vCPUs, summing to 29 s.", "r²SCAN+rVV10+SOC single point with band energies (8 atoms, 49 k-points, bands at 7 k-points): 20 s on 4 vCPUs (Intel Xeon Platinum 8223CL).", "Together these used 5.7 vCPU-minutes."]}}